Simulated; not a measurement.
{"formula": "CdSiP2", "space_group": "I-42d", "property": "elastic stiffness", "method": {"name": "r²SCAN, from the stresses under strains of about 1% with the atoms relaxed, at 0 K", "program": "dft", "known_error": "In our tests of r²SCAN on semiconductors and insulators without moments, the bulk modulus was typically 6% from the measured one (167 crystals), and the shear modulus 4%, mostly too high (57)."}, "notes": ["The constants are the independent ones, in Voigt's notation, with x along a and y in the plane of a and b.", "The first three moduli are a polycrystal's, as Hill's means of Reuss's and Voigt's bounds, and they give the sound speeds and the Debye temperature. The hydrostatic bulk modulus is a single crystal's, in the limit of zero pressure. The minimum conductivity is Cahill's estimate of what vibrations alone would carry in the same solid fully disordered, at high temperature, and isn't the crystal's.", "An elastically stable crystal can still have unstable vibrations.", "The remaining notes are on the crystal's structure and ground state.", "The gap in r²SCAN is typically 20 to 30% too narrow, by our tests."], "values": {"bulk_modulus_GPa": 83.1, "shear_modulus_GPa": 42.5, "young_modulus_GPa": 109, "poisson_ratio": 0.28, "elastically_stable": true, "elastic_constants_GPa": {"C11": 127, "C12": 58.6, "C13": 66.9, "C33": 109, "C44": 57.9, "C66": 54.0}, "density_g_per_cm3": 3.96, "hydrostatic_bulk_modulus_GPa": 83.0, "bulk_modulus_bounds_GPa": [83.0, 83.2], "shear_modulus_bounds_GPa": [39.7, 45.4], "universal_anisotropy_index": 0.72, "bulk_over_shear_modulus": 1.95, "young_moduli_along_x_y_z_GPa": [82.7, 82.7, 61.3], "linear_compressibilities_along_x_y_z_per_TPa": [3.74, 3.74, 4.56], "longitudinal_sound_speed_km_per_s": 5.94, "transverse_sound_speed_km_per_s": 3.28, "mean_sound_speed_km_per_s": 3.65, "debye_temperature_K": 393, "minimum_lattice_thermal_conductivity_W_per_m_K": 0.91}, "measured": ["Measured: Debye temperature 282 K (chalcopyrite).", "Measured: bulk modulus 97 GPa (chalcopyrite).", "Measured: density 3.97 g/cm³ (chalcopyrite, pycnometric).", "Measured: density 4 g/cm³ (chalcopyrite)."], "structure": {"cell": {"a": 5.696, "c": 10.476}, "sites": [["Cd", "4a", 0, 0, 0], ["Si", "4b", 0, 0, 0.5], ["P", "8d", 0.2963, 0.25, 0.125]], "relaxed_in": "r²SCAN", "starting_structure": "a calculated one from the Open Quantum Materials Database"}, "ground_state": {"method": "r²SCAN", "program": "dft", "energy_above_hull_meV_per_atom": 0, "magnetic_order": "none"}, "run_times": {"this_property": ["r²SCAN relaxation in a fixed cell for the elastic constants, 2 runs (8 atoms, 5×5×5 k-mesh): 28 s (5 steps) and 34 s (6 steps) on 16 vCPUs (AMD EPYC).", "r²SCAN relaxation in a fixed cell for the elastic constants, 3 runs (8 atoms, 5×5×5 k-mesh): from 11 s (2 steps) to 28 s (5 steps) on 4 vCPUs (AMD EPYC), summing to 65 s.", "Together these used 21 vCPU-minutes."]}}